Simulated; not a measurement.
{"formula": "ScPd2Au6", "space_group": "C2/m", "property": "Bader charges", "method": {"name": "r²SCAN, with Bader's analysis of the density", "program": "our DFT code", "known_error": "In our tests on over 100 crystals, our DFT code's and VASP's mean charges of an element differed by 0.01 e in the median, and by about 0.3 e at most, in perchlorates, where our DFT code's match a calculation with all the electrons."}, "notes": ["Sites are numbered by element in the order of the structure's list, and are given only where an element's atoms differ by 0.05 e or more.", "A Bader charge is not an oxidation state: in a salt it's usually smaller, and in an alloy it also counts how the atoms share the space.", "Our own script averages the atoms' charges, and gives any maximum of the density on a bond between two like atoms of a non-metal or metalloid to those atoms.", "Electrons between the atoms, as in an electride, count as an atom's unless the density has a maximum there.", "The values leave out spin–orbit coupling."], "values": {"mean_charges_e": {"Sc": 1.73, "Pd": -0.15, "Au": -0.24}, "charges_of_unlike_sites_e": {"Au1": -0.2, "Au2": -0.2, "Au3": -0.31}, "mean_basin_volumes_Å3": {"Sc": 9.8, "Pd": 16.5, "Au": 18.4}}, "structure": {"cell": {"a": 12.359, "b": 3.998, "c": 6.551, "beta": 108.54}, "sites": [["Sc", "2a", 0, 0, 0], ["Pd", "4i", 0.4479, 0, 0.6753], ["Au", "4i", 0.1084, 0, 0.6673], ["Au", "4i", 0.2218, 0, 0.3358], ["Au", "4i", 0.3359, 0, 0.9939]], "relaxed_in": "r²SCAN", "starting_structure": "a calculated one from the Alexandria database"}, "ground_state": {"method": "r²SCAN", "program": "our DFT code", "energy_above_hull_meV_per_atom": 5, "magnetic_order": "none"}, "run_times": {"this_property": ["Our DFT code, r²SCAN single point with Bader charges (9 atoms, 640 k-points): 15 s on 16 vCPUs (AMD EPYC)."]}}